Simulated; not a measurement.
{"material": "amorphous Sn₅₄Ge₃₀Ga₁₆ oxide", "family": "amorphous oxide semiconductors", "design": {"base": "Sn", "second": "Ge", "second_percent": 30, "third": "Ga", "third_percent": 16, "fourth": null, "fourth_percent": 0}, "nominal_atomic_percent": {"Ga": 5.48, "Ge": 10.27, "O": 65.75, "Sn": 18.49}, "method": "One cell of this glass, which learned potentials quenched from the melt and DFT then relaxed. One cell's values scatter about the glass's. Springs kept the hot anions from pairing. So fast a quench leaves more disorder than a real glass has, and the composition may really crystallise or unmix. VASP then calculated the cells in r²SCAN+rVV10 at one k-point, without spin. A cell counts as relaxed if no force is over 0.15 eV/Å. A learned potential proposes how the ions follow a strain or a field, and directions in which it slides are pinned. That can leave one cell's modulus a fifth too high. The moduli are Voigt's averages, an upper bound. Neighbours are counted within 1.32 times the cation's usual distance to its three nearest anions, and their means are over the cations. The mean bond length averages each kind of bond's median. The formation energy is from the elements' crystals and molecules, whose runs had their own cutoff and k-meshes, with no correction. The electrons' responses are plain r²SCAN's. The spectrum is of independent electrons on a finer mesh, with the empty bands raised by HSE06's shift. Tauc's line is fitted where α is 30,000 to 200,000 per cm, and no gap is given where it ends well below the cells' lowest transitions. The index is at 633 nm, from ε∞ in a finite field, with that spectrum's dispersion.", "check_against_measurements": {"summary": "Against measurements on dense films and bulk glasses of oxides and oxynitrides, this method's mean error, and its root-mean-square error in a change, were: density 1% low and 5% (45 cases); Young's modulus 18% low and 21% (29 cases); index 1% high and 3% (34 cases); dielectric constant κ 3% low and 37% (76 cases); Tauc gap 13% low and 23% (31 cases, and 1 with no value). Over amorphous materials of all sorts, they were 1% high and 2% for 50 bond lengths, and 1% high and 13% for 53 coordination numbers. No formation energy or thermal conductivity was compared.", "properties": {"density": {"bar": "met", "least_change_taken_as_resolved": "12%"}, "Young's modulus": {"bar": "missed, with an error in a change of 21% (23% among films), against a bar of 11% and 64% for predicting no change", "least_change_taken_as_resolved": "26%"}, "refractive index": {"bar": "missed, with an error in a change of 4.1% among films, against a bar of 3.5% and 19% for predicting no change", "least_change_taken_as_resolved": "7%"}, "dielectric constant κ": {"bar": "missed, with an error in a change of 37% (45% among films), against a bar of 15% and 90% for predicting no change", "least_change_taken_as_resolved": "57%"}, "mean bond length": {"bar": "missed, with an error in a change of 2.7% among films, against a bar of 2% and 22% for predicting no change", "least_change_taken_as_resolved": "4%"}, "mean coordination number": {"bar": "missed, with an error in a change of 13% (15% among films), against a bar of 10% and 69% for predicting no change", "least_change_taken_as_resolved": "17%"}}}, "atoms_in_the_cell": {"Ga": 4, "Ge": 11, "O": 66, "Sn": 19}, "density_g_per_cm3": 5.534, "youngs_modulus_gpa": 86.323, "mean_coordination": 5.088, "mean_bond_length_angstrom": 1.965, "formation_energy_ev_per_atom": -1.71, "static_dielectric_constant": 12.576, "refractive_index": 1.942, "bulk_modulus_gpa": 72.98, "shear_modulus_gpa": 33.128, "electronic_dielectric_constant": 3.621, "hse06_gap_between_levels_at_gamma_ev": 2.767, "failures": [], "structure_from_the_learned_potential": {"cubic_cell_side_angstrom": 10.988, "positions_angstrom": {"Ga": [[5.137, 7.909, 1.355], [2.641, 8.989, 3.214], [1.822, 4.456, 0.743], [7.761, 2.5, 9.28]], "Ge": [[5.034, 3.281, 10.79], [3.464, 5.671, 3.011], [10.296, 9.185, 0.222], [5.893, 10.808, 9.462], [0.937, 0.854, 3.59], [10.64, 3.382, 2.404], [8.095, 0.198, 5.807], [10.307, 9.554, 4.172], [7.945, 7.799, 2.308], [9.594, 1.192, 0.44], [4.676, 6.261, 9.773]], "O": [[2.533, 7.444, 5.978], [0.864, 8.677, 3.578], [3.81, 9.18, 1.801], [2.342, 6.989, 2.701], [6.992, 2.776, 2.82], [0.554, 5.753, 4.435], [1.147, 2.149, 5.057], [9.44, 2.637, 1.421], [10.826, 2.596, 7.238], [8.334, 7.471, 7.626], [6.514, 8.866, 2.606], [1.859, 1.596, 8.498], [9.545, 8.048, 3.256], [7.028, 4.602, 5.323], [10.477, 8.446, 5.811], [8.616, 10.49, 7.295], [10.836, 4.834, 9.066], [4.253, 0.05, 8.835], [10.739, 7.447, 0.931], [2.917, 0.27, 6.533], [10.514, 10.958, 2.947], [8.645, 8.854, 0.937], [3.036, 4.312, 2.068], [8.629, 10.114, 4.532], [6.705, 1.144, 8.644], [5.571, 10.917, 0.216], [9.855, 3.623, 3.999], [4.928, 5.0, 0.016], [0.199, 4.944, 1.814], [4.341, 7.671, 10.701], [6.407, 0.323, 5.38], [10.766, 10.908, 0.273], [1.996, 5.918, 10.715], [10.0, 5.365, 6.406], [4.965, 6.599, 2.743], [4.085, 5.138, 4.563], [0.86, 8.771, 10.331], [9.166, 6.433, 9.99], [2.422, 0.039, 3.017], [6.85, 7.202, 0.819], [6.612, 9.239, 9.151], [6.313, 6.669, 9.024], [8.067, 0.453, 0.69], [6.692, 8.065, 5.14], [6.761, 2.8, 10.871], [9.569, 1.99, 9.791], [3.909, 9.237, 4.562], [9.349, 9.098, 9.634], [2.694, 8.804, 8.355], [8.675, 1.846, 5.693], [5.35, 0.301, 2.818], [4.6, 2.2, 1.158], [3.639, 5.819, 8.465], [1.128, 2.977, 10.964], [0.053, 7.321, 8.102], [0.533, 10.733, 5.13], [0.395, 10.459, 8.069], [7.901, 3.965, 8.267], [5.245, 9.372, 6.892], [4.043, 3.131, 6.521], [1.67, 4.918, 6.611], [4.227, 2.998, 9.315], [0.99, 2.304, 2.539], [2.449, 0.288, 0.022], [7.728, 6.242, 3.129], [5.353, 6.309, 6.367]], "Sn": [[7.883, 3.137, 4.458], [0.379, 2.925, 9.182], [6.365, 7.824, 7.246], [7.728, 7.877, 10.16], [0.682, 6.786, 6.212], [6.183, 6.17, 4.432], [3.718, 5.109, 6.607], [3.329, 9.213, 6.551], [0.959, 0.897, 6.718], [6.542, 1.376, 1.532], [5.841, 9.783, 4.261], [2.002, 10.218, 9.471], [0.367, 6.683, 10.035], [3.862, 1.728, 7.842], [0.198, 3.887, 5.616], [3.791, 0.203, 1.43], [9.06, 5.51, 8.174], [9.894, 9.035, 7.684], [0.259, 6.854, 2.783]]}}, "structure_relaxed_by_dft": {"cubic_cell_side_angstrom": 10.962, "positions_angstrom": {"Ga": [[5.135, 7.908, 1.347], [2.64, 8.96, 3.208], [1.808, 4.427, 0.74], [7.726, 2.479, 9.242]], "Ge": [[5.021, 3.289, 10.781], [3.454, 5.649, 2.997], [10.287, 9.156, 0.235], [5.854, 10.761, 9.445], [0.925, 0.862, 3.581], [10.587, 3.375, 2.382], [8.062, 0.219, 5.833], [10.263, 9.534, 4.167], [7.93, 7.758, 2.296], [9.575, 1.186, 0.42], [4.652, 6.255, 9.743]], "O": [[2.522, 7.421, 5.923], [0.857, 8.663, 3.566], [3.789, 9.171, 1.778], [2.332, 6.968, 2.679], [6.974, 2.761, 2.824], [0.56, 5.727, 4.42], [1.182, 2.162, 5.032], [9.386, 2.638, 1.394], [10.77, 2.583, 7.195], [8.332, 7.455, 7.595], [6.501, 8.834, 2.593], [1.888, 1.673, 8.428], [9.511, 8.018, 3.264], [7.003, 4.617, 5.335], [10.458, 8.435, 5.797], [8.612, 10.486, 7.315], [10.812, 4.828, 9.028], [4.197, 0.032, 8.843], [10.712, 7.414, 0.929], [2.937, 0.263, 6.505], [10.468, 10.933, 2.932], [8.628, 8.835, 0.942], [3.017, 4.272, 2.077], [8.582, 10.11, 4.54], [6.61, 1.151, 8.595], [5.547, 10.877, 0.226], [9.818, 3.604, 3.993], [4.902, 5.01, 0.038], [0.176, 4.941, 1.803], [4.337, 7.69, 10.655], [6.366, 0.328, 5.418], [10.755, 10.88, 0.266], [2.011, 5.891, 10.678], [9.971, 5.352, 6.384], [4.946, 6.596, 2.738], [4.077, 5.119, 4.551], [0.89, 8.735, 10.321], [9.142, 6.402, 9.968], [2.416, 0.044, 3.027], [6.844, 7.156, 0.814], [6.63, 9.222, 9.134], [6.303, 6.647, 9.0], [8.044, 0.442, 0.665], [6.683, 8.062, 5.135], [6.75, 2.796, 10.85], [9.54, 1.973, 9.734], [3.935, 9.197, 4.543], [9.35, 9.058, 9.616], [2.684, 8.736, 8.313], [8.633, 1.87, 5.707], [5.354, 0.306, 2.825], [4.587, 2.196, 1.171], [3.608, 5.781, 8.447], [1.088, 2.957, 10.929], [0.079, 7.315, 8.082], [0.5, 10.729, 5.127], [0.439, 10.445, 8.06], [7.855, 3.954, 8.23], [5.23, 9.35, 6.937], [4.101, 3.125, 6.506], [1.674, 4.886, 6.599], [4.215, 2.988, 9.308], [0.967, 2.298, 2.512], [2.435, 0.286, 0.032], [7.702, 6.202, 3.132], [5.331, 6.314, 6.359]], "Sn": [[7.846, 3.152, 4.463], [0.376, 2.923, 9.13], [6.367, 7.811, 7.232], [7.721, 7.851, 10.142], [0.681, 6.763, 6.198], [6.157, 6.176, 4.426], [3.719, 5.085, 6.588], [3.329, 9.18, 6.516], [0.989, 0.908, 6.698], [6.533, 1.371, 1.522], [5.857, 9.782, 4.239], [2.049, 10.154, 9.459], [0.378, 6.666, 10.006], [3.9, 1.721, 7.822], [0.198, 3.874, 5.596], [3.776, 0.223, 1.446], [9.024, 5.495, 8.149], [9.9, 9.03, 7.674], [0.255, 6.839, 2.782]]}}, "run_times": ["melt and quench on the learned potential PET-MAD-S 1.6 (with VASP's single points, to correct its pressure), 6 runs (99 to 102 atoms): 3,199 to 4,504 s each on 16 vCPUs (AMD EPYC, Intel Xeon).", "r²SCAN+rVV10 relaxation in VASP, 6 runs (99 to 102 atoms): 562 to 4,327 s each on 16 vCPUs (AMD EPYC, Intel Xeon).", "r²SCAN response to a field in VASP, 4 runs (99 to 102 atoms): 1,614 to 3,247 s each on 16 vCPUs (AMD EPYC).", "r²SCAN+rVV10 force constants in VASP, 4 runs (99 to 102 atoms): 1,194 to 3,440 s each on 16 vCPUs (AMD EPYC).", "r²SCAN+rVV10 elastic constants in VASP, 5 runs (99 to 102 atoms): 2,312 to 3,900 s each on 16 vCPUs (AMD EPYC).", "HSE06 levels in VASP, 4 runs (99 to 102 atoms): 378 to 549 s each on 16 vCPUs (AMD EPYC).", "r²SCAN optical spectrum in VASP, 4 runs (99 to 102 atoms): 2,047 to 3,825 s each on 16 vCPUs (AMD EPYC).", "r²SCAN+rVV10 elastic constants in VASP, with no result: 4,092 s on 16 vCPUs (AMD EPYC).", "r²SCAN response to a field in VASP (again, by damped steps, as the Born charges had missed their sum rule) (100 atoms): 6,148 s on 16 vCPUs (AMD EPYC)."]}